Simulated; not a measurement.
{"formula": "Zr2Pt9Cu", "space_group": "P4/mmm", "property": "relaxed structure and formation energy", "method": {"name": "r²SCAN", "program": "our DFT code", "known_error": "On alloys and other crystals with few anions or none in our tests, it missed measured formation enthalpies by 0.05 eV per atom and volumes by 1.5% on average. Its competing phases and elements may have used any of our builds. Put on one zero, their energies agreed within 0.13 meV per atom in nine of ten, but about one magnetic run in fifty ended in another state."}, "notes": ["A learned potential took the relaxation's first steps, and DFT finished it. No distortion of lower symmetry was looked for, except any that an order of spins or orbitals brings, so the crystal may be unstable against one.", "The values with spin–orbit coupling rest on a further run, with no atom moved. All the others leave it out. In our tests on six compounds, our DFT code and VASP differed by 0.01 eV per atom on average in the coupling's effect on the formation energy.", "The hull is built from a list of measured and predicted phases of these elements, in the same method. Most of those were relaxed by a learned potential and then loosely by DFT, which in a few left the potential's cell as it was.", "In our tests the cohesive energies of 22 transition metals missed by 0.4 eV per atom on average, and a compound carries its elements' errors in proportion.", "The states at the Fermi level are averaged over about 0.1 eV.", "A label such as Pt1 counts that element's sites, in the structure's order.", "The formation energy is relative to ω-Zr (lower in r²SCAN than its usual form), fcc Pt and fcc Cu.", "Our list of phases has no other structure of this formula, so none was compared."], "structure": {"cell": {"a": 3.985, "c": 11.833}, "sites": [["Zr", "2g", 0, 0, 0.3245], ["Pt", "1c", 0.5, 0.5, 0], ["Pt", "2e", 0, 0.5, 0.5], ["Pt", "2h", 0.5, 0.5, 0.3305], ["Pt", "4i", 0, 0.5, 0.1601], ["Cu", "1a", 0, 0, 0]], "relaxed_in": "r²SCAN", "before_relaxation": {"source": "a calculated one from the Alexandria database", "space_group": "P4/mmm", "cell": {"a": 4.018, "c": 11.963}, "sites": [["Zr", "2g", 0, 0, 0.3251], ["Pt", "1c", 0.5, 0.5, 0], ["Pt", "2e", 0, 0.5, 0.5], ["Pt", "2h", 0.5, 0.5, 0.3308], ["Pt", "4i", 0, 0.5, 0.1606], ["Cu", "1a", 0, 0, 0]]}}, "values": {"formation_energy_eV_per_atom": -0.793, "energy_above_hull_meV_per_atom": 5, "cohesive_energy_eV_per_atom": 6.33, "band_gap_eV": 0.0, "states_at_fermi_level_per_eV_per_atom": 0.75, "unenhanced_sommerfeld_coefficient_mJ_per_K2_per_mol_of_atoms": 1.76, "density_g_per_cm3": 17.69, "volume_Å3_per_atom": 15.66, "magnetic_order": "none", "formation_energy_with_spin_orbit_eV_per_atom": -0.765, "band_gap_with_spin_orbit_eV": 0.0, "states_at_fermi_level_with_spin_orbit_per_eV_per_atom": 0.7, "dimensions_of_bonding": 3, "is_polar": false, "nearest_neighbours_Å": {"Pt–Cu": 2.75, "Pt–Pt": 2.75, "Zr–Pt": 2.78}, "neighbours": {"Zr": "12 Pt (4 at 2.78, 4 at 2.82 and 4 at 2.88 Å) [cuboctahedron]", "Pt1": "8 Pt at 2.75 Å and 4 Cu at 2.82 Å [cuboctahedron]", "Pt2": "8 Pt (4 at 2.82 and 4 at 2.83 Å) and 4 Zr at 2.88 Å [cuboctahedron]", "Pt3": "4 Zr at 2.82 Å and 8 Pt at 2.83 Å [cuboctahedron]", "Pt4": "8 Pt (2 at 2.75, 4 at 2.82 and 2 at 2.83 Å), 2 Cu at 2.75 Å and 2 Zr at 2.78 Å [cuboctahedron]", "Cu": "12 Pt (8 at 2.75 and 4 at 2.82 Å) [cuboctahedron]"}, "shortest_distances_of_other_pairs_Å": {"Zr–Cu": 3.84, "Zr–Zr": 3.99, "Cu–Cu": 3.99}, "lowest_mixture_of_other_formulas": [{"formula": "ZrPt6Cu", "space_group": "P4/mmm", "share_of_atoms": 0.667, "formation_energy_eV_per_atom": -0.637, "structure_is_from": "Alexandria"}, {"formula": "ZrPt3", "space_group": "P6_3/mmc", "share_of_atoms": 0.333, "formation_energy_eV_per_atom": -1.119, "structure_is_from": "the Materials Project"}], "energy_above_that_mixture_meV_per_atom": 5}, "notes_on_the_results": {"notes": ["The relaxed crystal is itself among the listed phases, one from Alexandria.", "No lower state came from starting with parallel or opposed spins."]}, "run_times": {"relaxation_and_ground_state": ["The learned potential PET-MAD, first guess at the structure, which DFT may not use (12 atoms): 10 s on 4 vCPUs (AMD EPYC).", "Our DFT code, r²SCAN single point, 9 runs (12 atoms): from 6 s (256 k-points, light settings) to 38 s (486 k-points) on 4 vCPUs, summing to 2.1 min.", "Our DFT code, r²SCAN single point, 3 runs (24 atoms, spin-polarised, light settings): from 8 s (98 k-points) to 19 s (100 k-points) on 16 vCPUs, summing to 44 s.", "Our DFT code, r²SCAN relaxation (12 atoms, 196 k-points, 5 steps): 9 s on 16 vCPUs (Intel Xeon).", "Our DFT code, r²SCAN single point with band energies (12 atoms, 256 k-points, bands at 126 k-points): 16 s on 16 vCPUs (Intel Xeon).", "Our DFT code, r²SCAN single point with density of states (12 atoms, 150 k-points, 1,200-point k-mesh for the density of states): 19 s on 16 vCPUs (Intel Xeon).", "Our DFT code, r²SCAN+SOC single point with density of states (12 atoms, 150 k-points, 1,200-point k-mesh for the density of states): 49 s on 16 vCPUs (Intel Xeon).", "Together these used 46 vCPU-minutes."]}}